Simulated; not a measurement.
{"formula": "SrPdAgSb2", "space_group": "I-4m2", "property": "electric field gradients and quadrupole couplings", "method": {"name": "r²SCAN+rVV10", "program": "our DFT code", "known_error": "In our tests on 74 crystals, 83 quadrupole couplings of various elements lay typically 10% from the measured ones, and within 25% four times in five, though small ones can be far off."}, "notes": ["The gradients are for atoms at rest. Vzz is the tensor's principal value of largest size. A coupling is the size of eQVzz/h, for the isotope's tabulated quadrupole moment Q (Stone, IAEA, INDC(NDS)-0833, 2021).", "Spin–orbit coupling is left out, which can move the gradients at and beside Sb. In our tests it moved some heavy elements' by next to nothing, and Bi's in Bi₂Se₃ by over half.", "The gradient at Pd is what is left of large parts that cancel. In our repeats of gradients over 0.3 × 10²¹ V/m² that passed our other checks, our DFT code's and VASP's sizes differed by over a quarter at 3 of 36 sites of Pd and 12 of 55 of Pt."], "caution": "Some of these results are doubtful; see the notes after them.", "structure": {"cell": {"a": 4.609, "c": 11.522}, "sites": [["Sr", "2a", 0, 0, 0], ["Pd", "2c", 0, 0.5, 0.25], ["Ag", "2d", 0, 0.5, 0.75], ["Sb", "4e", 0, 0, 0.3768]], "relaxed_in": "r²SCAN+rVV10", "starting_structure": "a calculated one from the Alexandria database"}, "values": {"sites": {"Sr": {"Vzz_1e21_V_per_m2": -0.27, "asymmetry": 0.0, "isotope": "87Sr", "quadrupole_coupling_size_MHz": 2.0, "highest_NQR_line_MHz": 0.333}, "Pd": {"Vzz_1e21_V_per_m2": -0.93, "asymmetry": 0.0, "isotope": "105Pd", "quadrupole_coupling_size_MHz": 14.8, "highest_NQR_line_MHz": 4.45}, "Ag": {"Vzz_1e21_V_per_m2": -1.49, "asymmetry": 0.0}, "Sb": {"Vzz_1e21_V_per_m2": 22.6, "asymmetry": 0.03, "Vzz_axis": "along c (towards a neighbouring Sb)", "isotope": "121Sb", "quadrupole_coupling_size_MHz": 296, "highest_NQR_line_MHz": 88.9}}}, "ground_state": {"method": "r²SCAN+rVV10", "program": "our DFT code", "energy_above_hull_meV_per_atom": 68, "magnetic_order": "none"}, "notes_on_the_results": {"notes": ["By Löwdin's projections, Sb's p orbital along the axis of Vzz holds 1.02 electrons, and the two across it 1.33 each on average. These counts move charge from anions to cations, so they compare only between sites with like neighbours, and to about 0.03 electron. In our tests such counts followed large changes of a gradient, but not always those of about 10%.", "At Sr, Pd and Ag, a coarser mesh of k-points may change the gradient by up to a quarter, or by 0.04 × 10²¹ V/m² where it is small."]}, "run_times": {"this_property": ["Our DFT code, r²SCAN+rVV10 single point with electric field gradients (5 atoms, 3,888 k-points): 21 s on 16 vCPUs (Intel Xeon).", "Our DFT code, r²SCAN+rVV10 single point with electric field gradients (5 atoms, 1,600 k-points): 33 s on 4 vCPUs (Intel Xeon).", "Our DFT code, r²SCAN+rVV10 single point (5 atoms, 864 k-points): 37 s on 4 vCPUs (Intel Xeon).", "Together these used 10 vCPU-minutes."]}}